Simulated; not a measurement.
{"formula": "Cs2BiCuCl6", "space_group": "Fm-3m", "property": "effective masses", "method": {"name": "r²SCAN+rVV10 without spin–orbit coupling or phonons, as the bare bands' conductivity masses, averaged over each edge's carriers at 300 K", "program": "The DFT code and BoltzTraP2 26.3.1", "known_error": "Without spin–orbit coupling, masses in compounds of Tl, Pb, Bi, Po or At can be far off, and in our tests on two lead chalcogenides were about four times the measured ones or more."}, "notes": ["The distance to the next band is the least at one k-point, among the states within 0.1 eV of the edge.", "Spin–orbit coupling on its heavy atoms can change the masses markedly.", "The remaining notes are on the crystal's structure and ground state.", "r²SCAN binds monovalent Cu in halides too weakly against divalent Cu and the metal, by 0.3 to 0.5 eV for each Cu atom in our tests against measurement. So it makes the real CuCl, CuBr and CuI unstable, and halides with less Cu too stable.", "r²SCAN+rVV10 puts Cu's and Ag's filled d levels too high, so such a compound's gap is typically 1 to 2 eV too narrow, and can close.", "With spin–orbit coupling a gap in r²SCAN+rVV10 is usually too narrow, so it needn't be nearer the real one than the gap without."], "caution": "Some of these results are doubtful; see the notes after them.", "values": {"electron_mass_mₑ": 0.4, "electron_density_of_states_mass_mₑ": 1.0, "effective_density_of_conduction_states_at_300_K_per_cm3": 2.6e+19, "conduction_bottom_at": "L", "distance_to_the_next_conduction_band_eV": 1.76, "hole_mass_mₑ": 0.58, "hole_density_of_states_mass_mₑ": 1.6, "effective_density_of_valence_states_at_300_K_per_cm3": 5.1e+19, "valence_top_at": "X", "distance_to_the_next_valence_band_eV": 0.26}, "structure": {"cell": {"a": 10.408}, "sites": [["Cs", "8c", 0.25, 0.25, 0.25], ["Bi", "4a", 0, 0, 0], ["Cu", "4b", 0.5, 0.5, 0.5], ["Cl", "24e", 0.261, 0, 0]], "relaxed_in": "r²SCAN+rVV10", "starting_structure": "a calculated one from the Materials Project"}, "ground_state": {"method": "r²SCAN+rVV10", "program": "dft", "energy_above_hull_meV_per_atom": 2, "magnetic_order": "none"}, "notes_on_the_results": {"notes": ["With spin–orbit coupling the conduction bottom is at Γ, so the electrons' masses may differ from these."]}, "run_times": {"this_property": ["r²SCAN+rVV10 single point with band energies (10 atoms, 3×3×3 k-mesh, bands at 16 k-points): 9 s on 4 vCPUs (Intel Xeon).", "r²SCAN+rVV10 single point with band energies, 5 runs (10 atoms, 3×3×3 k-mesh): from 6 s (bands at 95 k-points) to 13 s (bands at 320 k-points) on 16 vCPUs (AMD EPYC), summing to 41 s.", "BoltzTraP2, band interpolation and Boltzmann transport (10 atoms, 3 bands, 379 irreducible k-points): 8 s on 4 vCPUs (Intel Xeon).", "Together these used 12 vCPU-minutes."]}}